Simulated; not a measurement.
{"material": "bilayer Ti₂AsTe₂", "family": "van der Waals bilayers", "design": {"layer": "Ti2AsTe2"}, "joint": "bilayer Ti₂AsTe₂", "method": "Two layers in vacuum, at 0 K, with their atoms and lattice relaxed in r²SCAN+rVV10 (PAW, 500 eV, and 700 eV for the lattice). They are also pressed up to 1.2 Å closer and relaxed again, and the lower minimum is kept. Stiffnesses are those between the layers' centres of mass, with each plane of atoms free to move as a whole, and that for shear is the mean of two directions. The parted layers keep the joint's lattice. Where a crystal has two unlike gaps that alternate, only one is calculated. Band gaps are found on a k-mesh, where any spin–orbit shift is r²SCAN's, and any shift to HSE06 is interpolated from a mesh that may be coarser. Energies and forces have no spin–orbit coupling or dipole correction. No other stacking, magnetic order or charge-density wave is sought.", "check_against_measurements": {"summary": "Against the shear modes of few-layer graphene, hBN and 18 stacks of chalcogenides, measured by Raman scattering or pump and probe, the mean shear stiffness was 38% off in a change between two of them, and it met the check's bar only without Bi₂Te₃ (Zhao et al., 2014), which had been set aside beforehand. It was too low in every case, and by 26 to 62% in the tellurides, among them MnBi₂Te₄ (Bartram et al., 2022), the only magnet or ternary, and one crystal's softer direction was threefold off (Froehlicher et al., 2017). Against breathing modes the normal stiffness was too low in 17 of 20 crystals, and most of its error is from Bi₂Te₃ and MnBi₂Te₄, whose measurements others contradict. The gap was 0.15 Å wider on average than 26 bulk crystals' (Crystallography Open Database), or 0.08 Å without the four whose outermost atoms are pnictogens. The work of separation missed its bar, and at 0.19 J/m² off in a change did no better than predicting none.", "properties": {"shear stiffness": {"bar": "met", "least_change_taken_as_resolved": "40%"}, "normal stiffness": {"bar": "missed, with an error in a change of 76% on all 20 crystals, against a bar of 28%, and 104% for predicting no change", "least_change_taken_as_resolved": "80%"}, "gap between the layers": {"bar": "missed, with an error in a change of 0.33 Å, against a bar of 0.15, and 0.64 for predicting no change", "least_change_taken_as_resolved": "0.35 Å"}}, "failed": {"work of separation": "an error in a change of 0.19 J/m², against a bar of 0.10 and 0.19 for predicting no change"}}, "start": "The layers began as they lie in a library's structure of the crystal, which a learned potential had relaxed. The library doesn't list that structure as measured. Their gap began at 3.79 Å. Once relaxed, they were pressed 1.2 Å closer and relaxed again, which led to the same energy, within 0.002 J/m².", "spins": "The calculation has no spin polarisation.", "k_mesh": [17, 17], "values": {"normal_stiffness_GPa_per_nm": 49.0, "breathing_mode_per_cm": 21.5, "breathing_mode_share_of_rigid_motion": 1.0, "shear_stiffness_GPa_per_nm": 17.6, "shear_modes_per_cm": [12.9, 12.9], "gap_between_outermost_nuclei_angstrom": 3.352, "nearest_atoms": "Te–Te", "nearest_distance_angstrom": 3.98, "work_of_separation_J_per_m2": 0.367, "rigid_pull_angstrom_and_J_per_m2": [[-0.366, 0.049], [-0.186, 0.0109], [-0.006, 0.0], [0.174, 0.0071], [0.354, 0.0253], [0.534, 0.0498], [0.714, 0.0772], [0.894, 0.105], [1.074, 0.1319]], "one_layer_as_it_lies_in_the_joint": {"method": "r²SCAN+rVV10 without spin–orbit coupling", "band_gap_eV": 0}, "bilayer": {"method": "r²SCAN+rVV10 without spin–orbit coupling", "band_gap_eV": 0}}, "structure_before_relaxing": {"lattice_angstrom": [[3.7316, 0.0, 0.0], [-1.8658, 3.2316, 0.0], [0.0, 0.0, 32.4]], "symbols": ["Ti", "Te", "Ti", "As", "Te", "Ti", "Te", "Ti", "As", "Te"], "positions_angstrom": [[0.0, 0.0, 12.534], [0.0, 2.154, 14.307], [0.0, 2.154, 9.697], [1.866, 1.077, 11.116], [0.0, 0.0, 7.924], [1.866, 1.077, 22.703], [0.0, 0.0, 24.476], [0.0, 0.0, 19.866], [0.0, 2.154, 21.284], [1.866, 1.077, 18.093]], "layer": [0, 0, 0, 0, 0, 1, 1, 1, 1, 1]}, "structure": {"lattice_angstrom": [[3.7081, 0.0, 0.0], [-1.854, 3.2113, 0.0], [0.0, 0.0, 30.24]], "symbols": ["Ti", "Te", "Ti", "As", "Te", "Ti", "Te", "Ti", "As", "Te"], "positions_angstrom": [[0.0, 0.0, 11.69], [0.0, 2.141, 13.447], [0.0, 2.141, 8.859], [1.854, 1.07, 10.272], [0.0, 0.0, 7.093], [1.854, 1.07, 21.387], [0.0, 0.0, 23.153], [0.0, 0.0, 18.556], [0.0, 2.141, 19.974], [1.854, 1.07, 16.799]], "layer": [0, 0, 0, 0, 0, 1, 1, 1, 1, 1]}, "run_times": ["r²SCAN+rVV10 relaxation of the lattice in the DFT code, 2 runs (10 atoms): 50 to 79 s each on 16 vCPUs (AMD EPYC).", "r²SCAN+rVV10 relaxation (10 atoms): 9 s on 16 vCPUs (AMD EPYC).", "r²SCAN+rVV10 relaxation, 2 runs (5 atoms): 96 s each on 4 vCPUs (AMD EPYC).", "r²SCAN+rVV10 single points, 6 runs (10 atoms): 63 to 594 s each on 16 vCPUs (AMD EPYC).", "r²SCAN+rVV10 band edges, 2 runs (5 to 10 atoms): 11 to 14 s each on 16 vCPUs (AMD EPYC)."]}